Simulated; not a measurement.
{"formula": "Sc6OsZn5", "space_group": "Cmmm", "property": "Bader charges", "method": {"name": "r²SCAN, with Bader's analysis of the density", "program": "our DFT code", "known_error": "In our tests on over 100 crystals, our DFT code's and VASP's mean charges of an element differed by 0.01 e in the median, and by about 0.3 e at most, in perchlorates, where our DFT code's match a calculation with all the electrons."}, "notes": ["Sites are numbered by element in the order of the structure's list, and are given only where an element's atoms differ by 0.05 e or more.", "A Bader charge is not an oxidation state: in a salt it's usually smaller, and in an alloy it also counts how the atoms share the space.", "Our own script averages the atoms' charges, and gives any maximum of the density on a bond between two like atoms of a non-metal or metalloid to those atoms.", "Electrons between the atoms, as in an electride, count as an atom's unless the density has a maximum there.", "The values leave out spin–orbit coupling."], "values": {"mean_charges_e": {"Sc": 1.48, "Os": -2.55, "Zn": -1.26}, "charges_of_unlike_sites_e": {"Zn1": -1.15, "Zn2": -1.21, "Zn3": -1.37}, "mean_basin_volumes_Å3": {"Sc": 11.7, "Os": 30.5, "Zn": 23.3}}, "structure": {"cell": {"a": 4.658, "b": 13.972, "c": 6.667}, "sites": [["Sc", "4k", 0, 0, 0.2396], ["Sc", "8n", 0, 0.3376, 0.2433], ["Os", "2b", 0.5, 0, 0], ["Zn", "2c", 0.5, 0, 0.5], ["Zn", "4i", 0, 0.1664, 0], ["Zn", "4j", 0, 0.1671, 0.5]], "relaxed_in": "r²SCAN", "starting_structure": "a calculated one from the Alexandria database"}, "ground_state": {"method": "r²SCAN", "program": "our DFT code", "energy_above_hull_meV_per_atom": 0, "magnetic_order": "none"}, "run_times": {"this_property": ["Our DFT code, r²SCAN single point with Bader charges (12 atoms, 432 k-points): 9 s on 16 vCPUs (AMD EPYC)."]}}